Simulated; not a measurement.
{"material": "amorphous Mg₅₀Si₅₀ oxynitride with 7% N", "family": "silicate, aluminate and oxynitride glasses", "design": {"Al": 0, "Mg": 50, "Sr": 0, "La": 0, "Y": 0, "Sc": 0, "Ta": 0, "Ti": 0, "nitrogen": 7}, "nominal_atomic_percent": {"Mg": 20.41, "Si": 20.41, "O": 55.03, "N": 4.14}, "method": "A learned potential (a NEP fitted to r²SCAN) cooled 16 melts of about 398 atoms from 3921 K at 7 K/ps in LAMMPS. Anions were kept from pairing in the melts, and any percentage of N in the name is of the anions. The densities and neighbours are the potential's, at 300 K, over the 16 that stayed amorphous. The mean coordination counts the anions around a cation, which lie within 2.7 Å of Mg and 2.1 Å of Si, or 0.1 Å more for nitrogen. The neighbours are counted in the same way. The rest are means over small cells, which the potential quenched faster. r²SCAN in the DFT code relaxed the atoms without spin, in a cell whose volume the potential had set, and HSE06 was run on the result. A gap lies between a cell's highest filled and lowest empty levels at Γ, so tail and defect states count. The formation energy is from the elements' crystals and O₂ and N₂ molecules, with no correction. The quench is many orders of magnitude faster than any real melt's, and the glass has no hydrogen or pores, so a deposited film may be denser or lighter. This composition may crystallise, unmix or lose nitrogen when it is really melted.", "check_against_measurements": {"summary": "This method's density was compared with 56 measurements on bulk silicate, aluminate and oxynitride glasses, of which 23 were new after the potential's last refit. It was 4% low on average and 11% low at worst, in the only glass with Ta, and a change between two glasses was off by 3.7% (root mean square). Only one glass had Ti, and every one with nitrogen also had Mg, Sr, Sc, Y or La. The number density is the same quantity over the known mean mass, so it has the same errors. No deposited film was compared, and nor was any gap, formation energy or coordination number.", "properties": {"density": {"bar": "met", "least_change_taken_as_resolved": "8%"}, "number density": {"bar": "met", "least_change_taken_as_resolved": "8%"}}}, "density_g_per_cm3": {"mean": 2.685, "standard_error": 0.008}, "atoms_per_nm3": {"mean": 80.537, "standard_error": 0.235}, "mean_coordination": {"mean": 4.384, "standard_error": 0.009}, "formation_energy_ev_per_atom": {"mean": -2.783, "standard_error": 0.016}, "r2scan_gap_ev": {"mean": 3.846, "standard_error": 0.095}, "hse06_gap_ev": {"mean": 4.817, "standard_error": 0.096}, "each_glass_density_g_per_cm3": [2.71, 2.723, 2.683, 2.725, 2.706, 2.675, 2.679, 2.727, 2.707, 2.639, 2.619, 2.698, 2.69, 2.661, 2.659, 2.665], "neighbours": {"Mg": {"O": {"number": 4.516, "distance_angstrom": 2.083}, "N": {"number": 0.249, "distance_angstrom": 2.214}}, "Si": {"O": {"number": 3.548, "distance_angstrom": 1.639}, "N": {"number": 0.455, "distance_angstrom": 1.707}}}, "small_cells": {"asked": 6, "relaxed": 6, "with_hse06": 6, "whose_relaxation_ended_early": 0, "with_crystalline_order": 0}, "run_times": ["a learned potential's quench at 7 K/ps in LAMMPS, 4 melts to a run, 4 runs (397 to 401 atoms): 4,661 to 5,885 s each on 4 vCPUs (AMD EPYC).", "a learned potential's quench of 6 small cells in LAMMPS (83 atoms): 233 s on 4 vCPUs (AMD EPYC).", "r²SCAN relaxation, 6 runs (79 to 83 atoms): 23 to 38 s each on 16 vCPUs (AMD EPYC).", "r²SCAN single point, 6 runs (79 to 83 atoms): 5 to 12 s each on 16 vCPUs (AMD EPYC, Intel Xeon).", "HSE06 single point, 6 runs (79 to 83 atoms): 13 to 26 s each on 16 vCPUs (AMD EPYC, Intel Xeon)."]}